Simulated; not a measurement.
{"formula": "SrCoIn6", "space_group": "P4/mmm", "property": "magnetic ground state among collinear orders", "method": {"name": "r²SCAN", "program": "dft", "known_error": "On metals of V to Ni other than oxides and halides in our tests, it told rightly whether a magnet has a net moment or is an antiferromagnet in 82 of 96, made strong magnets' net moments 14% too large on average, and gave moments to 13 of 22 that have no magnetic order. Its competing phases and elements may have used any of our builds. Put on one zero, their energies agreed within 0.13 meV per atom in nine of ten, but about one magnetic run in fifty ended in another state."}, "notes": ["The moments are spins alone, and a site's is that within a sphere whose radius is about 0.4 of its atom's shortest bond.", "r²SCAN puts the magnetic metals Cr, Fe and Co too low in energy beside many of their compounds, so one that has been made can seem unstable, most of all where that element is among its competing phases.", "Plain r²SCAN's moments in the antiferromagnetic metals that we tested were about right where the measured ones are large, but 1 to 2 μB too high where those are about 2 μB or less. Plain r²SCAN also gives moments, small or large, to many metals that have no magnetic order."], "caution": "Some of these results are doubtful; see the notes after them.", "values": {"magnetic_order": "antiferromagnetic", "kind_of_order_is_decided_in_this_method": true, "net_moment_μB_per_formula_unit": 0.0, "list_of_orders": [{"order": "the ground state's order (spins opposed in all of the Co–Co pairs at 4.54 Å and all at 9.62 Å)", "energy_meV_per_magnetic_atom": -18.7}, {"order": "spins opposed in all of the Co–Co pairs at 4.54 Å and none at 9.62 Å (0.8 μB on Co)", "energy_meV_per_magnetic_atom": -8.5}, {"order": "spins opposed in none of the Co–Co pairs at 4.54 Å and all at 9.62 Å (0.4 μB on Co)", "energy_meV_per_magnetic_atom": -2.8}, {"order": "no moments", "energy_meV_per_magnetic_atom": 0}]}, "structure": {"cell": {"a": 4.578, "c": 9.545}, "sites": [["Sr", "1a", 0, 0, 0], ["Co", "1b", 0, 0, 0.5], ["In", "2h", 0.5, 0.5, 0.146], ["In", "4i", 0, 0.5, 0.3441]], "relaxed_in": "r²SCAN", "starting_structure": "a guess, made by putting other elements into a known structure and scaling its cell"}, "ground_state": {"method": "r²SCAN", "program": "dft", "energy_above_hull_meV_per_atom": 64}, "notes_on_the_results": {"notes": ["By their coarse meshes of k-points, the list's energies can be several meV off.", "Spins are opposed in all of the Co–Co pairs at 4.58 Å and in none at 6.47 Å. The spins form alternating (111) layers, 3.1 Å apart. Only some starts reach its moments, and DFT often gives such a metal moments that the real one lacks, so this one's may not be real.", "This is the lowest state found from eight collinear starts. The list's distances and energies, per Co, are from rougher runs with fewer k-points, on the structure relaxed from parallel spins. With the two compared states relaxed and with the full k-points, this state lies 29 meV per Co below the state without moments. The list leaves out further states, from +1.0 up."]}}